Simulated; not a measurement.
{"formula": "Mn2V3W(PO4)6", "space_group": "P1", "property": "effective masses", "method": {"name": "r²SCAN+U without spin–orbit coupling or phonons, as the bare bands' conductivity masses, averaged over each edge's carriers at 300 K", "program": "The DFT code and BoltzTraP2 26.3.1"}, "notes": ["A carrier's mass is the harmonic mean over directions.", "The distance to the next band is the least at one k-point, among the states within 0.1 eV of the edge.", "Spin–orbit coupling on its heavy atoms can change the masses markedly.", "The moments are held in their order, which a real crystal may have lost at 300 K. Another order, even of nearly the same energy, can halve or double a heavy mass.", "Values are capped at 50 mₑ. A heavier mass is only rough, and the interpolation's noise can make it far too light.", "These masses can depend strongly on the U, and with the same U two codes differed by a quarter in one of our tests. Real carriers in such a crystal may hop as small polarons, which are left out.", "The remaining notes are on the crystal's structure and ground state.", "The gap in r²SCAN+U may be too narrow, but a U on Mo or W can also open a gap in a crystal that is really a metal.", "The magnetic orders were compared without spin–orbit coupling, which is strong on W, and can change which is lowest.", "r²SCAN+U can choose the wrong magnetic order, or give one to a crystal that really has none.", "With a U, an order of the d orbitals can distort a crystal far more than it really does."], "caution": "Some of these results are doubtful; see the notes after them.", "structure": {"cell": {"a": 8.551, "b": 8.565, "c": 8.614, "alpha": 119.69, "beta": 90.29, "gamma": 119.63}, "sites": [["Mn", "1a", 0, 0, 0], ["Mn", "1a", 0.4986, 0.0046, 0.503], ["V", "1a", 0.1396, 0.7211, 0.8629], ["V", "1a", 0.3545, 0.2896, 0.6451], ["V", "1a", 0.642, 0.7252, 0.3624], ["W", "1a", 0.8543, 0.2948, 0.1479], ["P", "1a", 0.0418, 0.806, 0.2577], ["P", "1a", 0.2522, 0.5112, 0.4676], ["P", "1a", 0.4516, 0.2164, 0.9606], ["P", "1a", 0.5348, 0.7952, 0.0448], ["P", "1a", 0.7451, 0.5087, 0.549], ["P", "1a", 0.9567, 0.2187, 0.7524], ["O", "1a", 0.0528, 0.8333, 0.0945], ["O", "1a", 0.0846, 0.3377, 0.2691], ["O", "1a", 0.1154, 0.1946, 0.6999], ["O", "1a", 0.1874, 0.6243, 0.62], ["O", "1a", 0.2351, 0.9691, 0.415], ["O", "1a", 0.2605, 0.0358, 0.944], ["O", "1a", 0.3018, 0.3752, 0.4906], ["O", "1a", 0.3822, 0.8273, 0.0127], ["O", "1a", 0.411, 0.6831, 0.4443], ["O", "1a", 0.4436, 0.1837, 0.7678], ["O", "1a", 0.499, 0.4342, 0.1182], ["O", "1a", 0.5077, 0.5888, 0.8853], ["O", "1a", 0.5588, 0.831, 0.2398], ["O", "1a", 0.5855, 0.3236, 0.5568], ["O", "1a", 0.6128, 0.1884, 0.0009], ["O", "1a", 0.6847, 0.6244, 0.5064], ["O", "1a", 0.7348, 0.9875, 0.0703], ["O", "1a", 0.762, 0.0413, 0.5952], ["O", "1a", 0.8129, 0.3915, 0.3885], ["O", "1a", 0.8858, 0.8247, 0.324], ["O", "1a", 0.9096, 0.6823, 0.739], ["O", "1a", 0.9352, 0.1859, 0.9193], ["O", "1a", 0.9955, 0.4387, 0.8221], ["O", "1a", 0.9976, 0.5761, 0.1882]], "relaxed_in": "r²SCAN+U (U = 1.7 eV on Mn, 1 eV on V and 3 eV on W)", "starting_structure": "a calculated one from the Materials Project"}, "values": {"electron_mass_mₑ": "over 50", "electron_masses_by_direction_mₑ": {"at 7° from [10−1]": 38, "at 7° from the normal to the ac plane": "over 50", "along [101]": "over 50"}, "electron_density_of_states_mass_mₑ": 15, "effective_density_of_conduction_states_at_300_K_per_cm3": 1.5e+21, "distance_to_the_next_conduction_band_of_its_spin_eV": 0.01, "hole_mass_mₑ": 11, "hole_masses_by_direction_mₑ": {"at 5° from [110]": 6.8, "at 5° from [011]": 8.2, "along [101]": "over 50"}, "hole_density_of_states_mass_mₑ": 7.3, "effective_density_of_valence_states_at_300_K_per_cm3": 4.9e+20, "distance_to_the_next_valence_band_of_its_spin_eV": 0.02}, "ground_state": {"method": "r²SCAN+U", "program": "dft", "energy_above_hull_meV_per_atom": 18, "magnetic_order": "antiferromagnetic"}, "notes_on_the_results": {"notes": ["Electrons: 37.8 mₑ at 7° from [10−1], 99 at 7° from the normal to the ac plane and 940 along [101], with a harmonic mean of 80. Their density-of-states mass, with all bands and valleys, is 15.4 mₑ. At the edge's own wavevector, the next band of its spin lies 0.07 eV higher. Among the states within 0.1 eV of the edge, that vertical distance falls to about 0.01 eV.", "Holes: 6.79 mₑ at 5° from [110], 8.23 at 5° from [011] and 2900 along [101], with a harmonic mean of 11.2. Their density-of-states mass, with all bands and valleys, is 7.27 mₑ. At the edge's own wavevector, the next band of its spin lies 0.21 eV lower. Among the states within 0.1 eV of the edge, that vertical distance falls to about 0.02 eV.", "The magnetic cell is twice as large as the crystal's primitive cell. That folds the bands, so the next band can be the same one, brought from another wavevector.", "The remaining notes are on the crystal's structure and ground state.", "The crystal's relaxation began in space group R3 with 36 atoms in the primitive cell, and didn't keep that symmetry."], "on_the_method": {"known_error": "We have no test on magnets or on bands as narrow as its electrons' and holes', whose masses depend strongly on the functional and the U, and whose real carriers often hop as small polarons."}}, "run_times": {"this_property": ["r²SCAN+U single point with band energies, 8 runs (72 atoms, 45 k-points, spin-polarised): from 3.0 min (bands at 1 k-point) to 14 min (bands at 160 k-points) on 16 vCPUs (AMD EPYC), summing to 74 min.", "BoltzTraP2, band interpolation and Boltzmann transport (72 atoms, 22 bands, 389 irreducible k-points): 7 s on 4 vCPUs (AMD EPYC).", "Together these used 20 vCPU-hours."]}}